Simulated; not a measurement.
{"formula": "BaLaAu4", "space_group": "I-4m2", "property": "orbital make-up of the electronic states", "method": {"name": "r²SCAN, with Löwdin's projections of the states", "program": "our DFT code", "known_error": "In our tests on 61 crystals, our DFT code and VASP agreed within 0.05 eV on a centre and 1 point on a share nine times in ten, but another choice of orbitals often changes a share by 10 to 60% of itself, and typically moves a centre by 0.1 eV, or by 0.3 for an early metal's d and 0.7 for a metal's p."}, "notes": ["Our DFT code projects the states on free atoms' orbitals, made orthogonal by Löwdin's method, and our own script averages over energy, so counts and shares are approximate.", "A shell's centre is the mean energy of the middle 80% of its filled states, over all its element's atoms, and its marks are the means around their 10% and 90% points. Its count includes its share of the bonds, so a formally empty shell has one too.", "Energies are from the Fermi level, and states are counted down to −12 eV, or −17 for Ba 5p and La 5d. A shell may have gaps between its marks, so its centre is a mean and needn't be a level. Weight in a distant band can pull a mark far out, and the centre too.", "Densities of states are of both spins, and are converged to about 5%, except beside narrow peaks and in dips. Those at the Fermi level are averaged over about 0.1 eV, so beside a steep edge they take in its tail.", "The rest of the states lies in shells that aren't named, such as most elements' outer s, or in no orbital, as between the atoms. Most metals' empty p shells aren't projected on, so their neighbours' counts and shares take in part of that weight.", "The empty d shell of Ba is projected on for the shares, and not for the counts.", "The d shells of Ba and La are wide enough to take in part of the neighbours' states, so their weight in the filled states and at the Fermi level can be too high.", "The f shell of La is empty in the free atom, so its count is mixed in from other states, and its weight in the filled states and at the Fermi level depends much on the projection.", "These states are calculated without spin–orbit coupling, which would split Au 5d and Ba 5p."], "values": {"filled_shells": {"Ba 5p": {"electrons_per_atom": 6.0, "centre_eV": -13.68, "lower_mark_eV": -13.9, "upper_mark_eV": -13.1}, "La 5d": {"electrons_per_atom": 2.0, "centre_eV": -2.71, "lower_mark_eV": -5.8, "upper_mark_eV": -0.2}, "La 4f": {"electrons_per_atom": 0.2, "centre_eV": -2.36, "lower_mark_eV": -5.4, "upper_mark_eV": -0.1}, "Au 5d": {"electrons_per_atom": 9.7, "centre_eV": -4.59, "lower_mark_eV": -5.9, "upper_mark_eV": -3.1}}, "states_at_the_fermi_level_per_eV_per_atom": 0.54, "mean_states_per_eV_per_atom_in_ranges_from_the_fermi_level": {"−1.5 to 0 eV": 0.35, "−0.3 to 0 eV": 0.55, "0 to 0.3 eV": 0.49, "0 to 1.5 eV": 1.56}, "shares_at_the_fermi_level_percent": {"La 5d": 34, "Ba 5d": 19, "Au 5d": 8, "La 4f": 4, "the rest": 36}, "states_at_the_fermi_level_per_eV_per_atom_of_its_element": {"Ba 5d": 0.61, "La 5d": 1.1, "La 4f": 0.13, "Au 5d": 0.061}}, "structure": {"cell": {"a": 4.265, "c": 17.796}, "sites": [["Ba", "2a", 0, 0, 0], ["La", "2c", 0, 0.5, 0.25], ["Au", "4e", 0, 0, 0.4214], ["Au", "4f", 0, 0.5, 0.6739]], "relaxed_in": "r²SCAN", "starting_structure": "a calculated one from the Alexandria database"}, "ground_state": {"method": "r²SCAN", "program": "our DFT code", "energy_above_hull_meV_per_atom": 82, "magnetic_order": "none"}, "notes_on_the_results": {"notes": ["Within 1.5 eV of the Fermi level the density of states, per eV and atom and averaged over about 0.1 eV, is highest (5.81) at the upper end of that range. Within 1.5 eV of the Fermi level it is lowest (0.20) at −0.65 eV.", "The remaining notes are on the crystal's structure and ground state.", "The crystal lies 82 meV per atom above another structure of this formula, one built by analogy with a form of BaCaAu₄, in space group P6/mmm."]}, "run_times": {"this_property": ["Our DFT code, r²SCAN single point with density of states, 2 runs (6 atoms, 9×9×9 k-mesh, 16×16×16 k-mesh for the density of states): 44 to 46 s each on 16 vCPUs (Intel Xeon).", "Of these, the runs added for the analysis of the shells (methods run: r²SCAN) used 12 vCPU-minutes.", "Of these, the runs added for the analysis of the Fermi level (methods run: r²SCAN) used 12 vCPU-minutes.", "A calculation may also rest on runs that weren't added for it."]}}